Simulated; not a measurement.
{"formula": "TiPt", "space_group": "Pmma", "property": "phonon-limited electrical resistivity", "method": {"name": "An attempt at harmonic phonons and their coupling to the electrons by linear response in r²SCAN, without spin–orbit coupling", "program": "dft", "known_error": "In our tests, several metals that have been made had an imaginary phonon in PBEsol, and of the 48 that didn't, three had one in r²SCAN."}, "notes": ["The run wasn't on the structure given, but on the one to which it relaxes again in r²SCAN without moments.", "The remaining notes are on the crystal's structure and ground state.", "A real form can lie above another if it is made at high pressure or temperature. DFT can also misrank two forms, as r²SCAN puts rutile above anatase, and hcp Co above bcc."], "caution": "The crystal's structure or ground state is in some doubt; see the notes after the results.", "structure": {"cell": {"a": 4.594, "b": 2.774, "c": 4.854}, "sites": [["Ti", "2e", 0.25, 0, 0.1992], ["Pt", "2f", 0.25, 0.5, 0.687]], "relaxed_in": "r²SCAN", "starting_structure": "a calculated one from the Materials Project"}, "values": {"resistivity_300K_microohm_cm": null}, "ground_state": {"method": "r²SCAN", "program": "dft", "energy_above_hull_meV_per_atom": 7, "magnetic_order": "antiferromagnetic", "kind_of_order_is_decided_in_this_method": false}, "notes_on_the_results": {"notes": ["No value is given. The ground state has moments, which a run in PBEsol didn't keep, and this calculation is of the crystal without them.", "In r²SCAN it has an imaginary harmonic phonon, of 4.9i meV at q = (0, 0, 0.5) in the reciprocal axes of the cell that is given. The crystal may distort, or be held by its atoms' own motion, or the functional may be wrong. A mode this small can also come from too few k-points. In that phonon, Ti has 77% of the atoms' mean square displacement and Pt 23%. That displacement is 100% along b. Of the mean square motion between Ti and its nearest neighbours (Ti and Pt), 10% is along the bonds and the rest across them.", "The remaining notes are on the crystal's structure and ground state.", "The crystal lies 7 meV per atom above another structure of this formula, one built by analogy in space group P2_1/m.", "The magnetic order is undecided, since the lowest states are too close to rank with confidence. DFT often gives a metal weak moments that the real one lacks, so this one's may not be real."]}, "run_times": {"this_property": ["r²SCAN single point (4 atoms, 144 k-points): 3 s on 4 vCPUs (Intel Xeon).", "r²SCAN relaxation (4 atoms, 600 k-points, 6 steps): 8 s on 4 vCPUs (Intel Xeon).", "r²SCAN relaxation (4 atoms, 3,400 k-points, 4 steps): 13 s on 16 vCPUs (AMD EPYC).", "r²SCAN DFPT electron–phonon coupling with its ground state, Boltzmann resistivity and Eliashberg equations, stopped early after an imaginary phonon (4 atoms, 648 k-points, 24-point q-mesh): 59 s on 60 vCPUs (Intel Xeon).", "Together these used 63 vCPU-minutes."]}}